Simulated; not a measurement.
{"formula": "RuPSe", "space_group": "P2_1/c", "property": "point defect", "of": {"defect": "Cl on Se's site"}, "method": {"name": "HSE06 supercell at one k-point, with the atoms held where r²SCAN left them after a search in PBEsol, and corrected for its size", "program": "VASP 6.6.1, with our DFT code for the band gap and the permittivities, and pydefect 0.10.1 for the correction"}, "notes": ["Charges from +1 to −1 were calculated, in a supercell of 72 atoms whose images lie 11.2 Å apart. There, at one mean-value k-point, away from Γ, VASP relaxed eleven defect structures with PBEsol, and then, with r²SCAN, the best at each charge that the defect held. A relaxation stops, often at its first step in the second functional, once it is predicted to gain under 4 meV more in the first or 8 meV in the second, and that gain is counted. One that runs out of steps may have up to 50 meV left. The size correction (after Kumagai and Oba) uses a static permittivity of 26 to 27 by axis.", "Only the nearest neighbours are listed, so longer bonds may be left out."], "caution": "The crystal's structure or ground state is in some doubt; see the notes after the results.", "structure": {"cell": {"a": 5.937, "b": 5.948, "c": 6.016, "beta": 112.01}, "sites": [["Ru", "4e", 0.2355, 0.0098, 0.2102], ["P", "4e", 0.3553, 0.1282, 0.6203], ["Se", "4e", 0.1657, 0.6234, 0.308]], "relaxed_in": "r²SCAN", "starting_structure": "a calculated one from the Materials Project"}, "values": {"host_band_gap_eV": 0.82, "stable_charges": [1, 0, -1], "transition_levels": [{"charges": "+1/0", "above_valence_band_eV": 0.31, "below_conduction_band_eV": 0.51}, {"charges": "0/-1", "above_valence_band_eV": 0.6, "below_conduction_band_eV": 0.22}]}, "ground_state": {"method": "r²SCAN", "program": "our DFT code", "energy_above_hull_meV_per_atom": 157, "magnetic_order": "none"}, "notes_on_the_results": {"notes": ["VASP then ran HSE06 on three of the defect's structures and on the perfect cell, with the atoms held. Those are the states that were stable in r²SCAN or might become so, and the hybrid hasn't tested any other charge. The valence-band top is the perfect cell's highest level, moved by r²SCAN's step from its k-point to the true top, and the gap of 0.8 eV is HSE06's by our DFT code.", "As the Fermi level rises through the gap, the defect's charge goes from +1 to 0, then −1. (+1/0) lies 0.31 eV above the valence-band top and 0.51 eV below the conduction-band bottom. (0/−1) lies 0.60 eV above the valence-band top and 0.22 eV below the conduction-band bottom.", "Counting from the valence-band top, the study from r²SCAN's energies, in the same gap, has (+1/0) at 0.45 eV; (0/−1) at 0.71 eV.", "At a charge of +1, it has 3 Ru at 2.38 to 2.42 Å and 1 P at 2.64 Å, where Se had 1 P at 2.40 Å and 3 Ru at 2.44 Å. At a charge of 0, with one unpaired electron and 68% of the atoms' spin on two Ru, it has 3 Ru at 2.44 to 2.48 Å and 1 P at 2.60 Å, where Se had 1 P at 2.40 Å and 3 Ru at 2.44 Å. At a charge of −1, it has 3 Ru at 2.45 to 2.54 Å and 1 P at 2.58 Å, where Se had 1 P at 2.40 Å and 3 Ru at 2.44 Å.", "The remaining notes are on the crystal's structure and ground state.", "The crystal lies 157 meV per atom above another structure of this formula, one from our own calculations in space group P2_1/c too but with its atoms arranged differently.", "In r²SCAN, a gap as narrow as this crystal's is often half the real one, or less."], "on_the_method": {"known_error": "Twenty donors' levels were 0.13 eV from measured ones on average, but the eight deeper than 0.1 eV were 0.3 off and the worst 1.2."}}, "run_times": {"this_property": ["Our DFT code, r²SCAN single point (12 atoms, 48 k-points): 6 s on 4 vCPUs (Intel Xeon 6975P-C).", "Our DFT code, HSE06 single point with band energies (12 atoms, 80 k-points, bands at 3 k-points): 2.1 min on 16 vCPUs (AMD EPYC).", "Our DFT code, HSE06 single point (12 atoms, 80 k-points): 64 s on 16 vCPUs (AMD EPYC).", "Our DFT code, r²SCAN single point with band energies (12 atoms, 96 k-points, bands at 4 k-points): 13 s on 4 vCPUs (AMD EPYC).", "Our DFT code, r²SCAN DFPT Γ-point phonons, permittivity and Born charges with their ground state (12 atoms, 120 k-points, further k-points of its own for the field's response): 1.9 min on 16 vCPUs (AMD EPYC).", "pydefect, finite-size charge corrections, 12 runs: 2 to 3 s each on 4 vCPUs, summing to 27 s.", "Its runs, timed or not, include those on the perfect crystal, and the semilocal search for the defect's structures."]}}